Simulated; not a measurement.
{"material": "amorphous Zn₆₄In₃₆ oxide", "family": "amorphous oxide semiconductors", "design": {"base": "In", "second": "Zn", "second_percent": 64, "third": null, "third_percent": 0, "fourth": null, "fourth_percent": 0}, "nominal_atomic_percent": {"In": 16.51, "O": 54.13, "Zn": 29.36}, "method": "One cell of this glass, which learned potentials quenched from the melt and DFT then relaxed. One cell's values scatter about the glass's. Springs kept the hot anions from pairing. So fast a quench leaves more disorder than a real glass has, and the composition may really crystallise or unmix. VASP then calculated the cells in r²SCAN+rVV10 at one k-point, without spin. A cell counts as relaxed if no force is over 0.15 eV/Å. A learned potential proposes how the ions follow a strain or a field, and directions in which it slides are pinned. That can leave one cell's modulus a fifth too high. The moduli are Voigt's averages, an upper bound. Neighbours are counted within 1.32 times the cation's usual distance to its three nearest anions, and their means are over the cations. The mean bond length averages each kind of bond's median. The formation energy is from the elements' crystals and molecules, whose runs had their own cutoff and k-meshes, with no correction. The electrons' responses are plain r²SCAN's. ε∞ is from our DFT code, by perturbation theory on a 3×3×3 mesh, with the cells as VASP had relaxed them. The ions' part of κ is VASP's, with Born charges from a finite field at one k-point. The spectrum is VASP's, of independent electrons on a 3×3×3 mesh, with the empty bands raised by HSE06's shift. Tauc's line is fitted where α is 30,000 to 200,000 per cm, and no gap is given where it ends well below the cells' lowest transitions. The index is at 633 nm, from our DFT code's ε∞, with that spectrum's dispersion.", "check_against_measurements": {"summary": "Against measurements on dense films and bulk glasses of oxides and oxynitrides, this method's mean error, and its root-mean-square error in a change, were: density 1% low and 5% (45 cases); Young's modulus 18% low and 21% (29 cases); index 1% high and 3% (34 cases); dielectric constant κ 3% low and 37% (76 cases); Tauc gap 13% low and 23% (31 cases, and 1 with no value). Over amorphous materials of all sorts, they were 1% high and 2% for 50 bond lengths, and 1% high and 13% for 53 coordination numbers. No formation energy or thermal conductivity was compared. Those cases had ε∞ from VASP's finite field at one k-point, so the index and κ with our DFT code's ε∞ haven't been compared with measurements.", "properties": {"density": {"bar": "met", "least_change_taken_as_resolved": "12%"}, "Young's modulus": {"bar": "missed, with an error in a change of 21% (23% among films), against a bar of 11% and 64% for predicting no change", "least_change_taken_as_resolved": "26%"}, "refractive index": {"bar": "missed, with an error in a change of 4.1% among films, against a bar of 3.5% and 19% for predicting no change", "least_change_taken_as_resolved": "7%"}, "dielectric constant κ": {"bar": "missed, with an error in a change of 37% (45% among films), against a bar of 15% and 90% for predicting no change", "least_change_taken_as_resolved": "57%"}, "mean bond length": {"bar": "missed, with an error in a change of 2.7% among films, against a bar of 2% and 22% for predicting no change", "least_change_taken_as_resolved": "4%"}, "mean coordination number": {"bar": "missed, with an error in a change of 13% (15% among films), against a bar of 10% and 69% for predicting no change", "least_change_taken_as_resolved": "17%"}}}, "atoms_in_the_cell": {"In": 16, "O": 53, "Zn": 29}, "density_g_per_cm3": 6.194, "mean_coordination": 4.622, "mean_bond_length_angstrom": 2.053, "formation_energy_ev_per_atom": -1.628, "static_dielectric_constant": 14.246, "refractive_index": 2.255, "electronic_dielectric_constant": 4.584, "hse06_gap_between_levels_at_gamma_ev": 2.058, "failures": ["It gave no elastic constants. They came out unstable, which this method's noise can cause."], "structure_from_the_learned_potential": {"cubic_cell_side_angstrom": 10.756, "positions_angstrom": {"In": [[1.843, 7.133, 7.321], [0.609, 9.187, 4.529], [10.683, 1.269, 6.066], [9.167, 3.584, 0.773], [2.941, 3.449, 1.624], [5.058, 7.338, 7.961], [6.003, 2.615, 0.99], [8.699, 1.27, 3.375], [0.743, 2.034, 9.177], [7.9, 8.013, 2.66], [2.945, 1.194, 4.523], [6.744, 4.351, 8.623], [2.643, 4.755, 9.357], [4.351, 4.302, 6.397], [4.324, 8.378, 4.617], [7.912, 9.293, 5.784]], "O": [[0.687, 5.836, 8.732], [1.839, 4.67, 2.965], [6.351, 10.082, 6.765], [0.883, 10.076, 2.615], [4.144, 2.207, 0.06], [4.911, 3.739, 2.459], [5.625, 5.875, 6.624], [6.794, 1.225, 4.437], [7.024, 4.2, 4.905], [9.644, 2.841, 9.663], [1.674, 10.656, 5.781], [8.492, 4.907, 7.516], [6.82, 6.485, 8.945], [5.151, 8.674, 9.528], [2.329, 2.971, 8.141], [2.492, 5.35, 6.105], [8.092, 7.191, 5.564], [7.527, 0.036, 9.646], [10.231, 0.542, 8.022], [8.553, 10.358, 2.151], [4.089, 10.321, 4.054], [3.037, 9.416, 0.622], [7.195, 2.393, 7.501], [2.749, 1.529, 2.425], [7.212, 3.659, 10.498], [3.671, 8.293, 6.609], [10.362, 2.348, 2.178], [9.445, 2.485, 4.861], [1.655, 3.756, 0.043], [4.751, 6.323, 0.623], [1.631, 7.012, 0.96], [6.52, 8.896, 4.005], [10.383, 8.743, 10.543], [7.546, 8.415, 0.617], [1.432, 2.517, 5.0], [5.696, 0.549, 1.559], [1.584, 9.08, 8.306], [9.589, 10.357, 5.099], [7.12, 6.115, 2.851], [9.833, 5.531, 0.758], [4.664, 3.988, 8.476], [4.496, 2.467, 5.452], [9.945, 7.918, 3.178], [10.022, 5.14, 3.775], [4.595, 6.359, 4.069], [8.79, 8.605, 7.868], [7.739, 2.935, 2.294], [0.251, 7.752, 6.08], [3.261, 6.646, 8.893], [10.594, 3.123, 7.217], [2.284, 7.891, 3.913], [4.33, 0.552, 7.908], [1.35, 0.722, 10.603]], "Zn": [[10.536, 9.362, 7.687], [0.942, 1.063, 1.704], [0.271, 3.45, 3.732], [10.151, 9.299, 1.637], [1.445, 3.779, 6.49], [3.499, 7.627, 10.689], [5.262, 5.72, 2.319], [5.863, 10.242, 8.661], [0.149, 6.779, 10.418], [3.999, 2.124, 8.887], [8.481, 1.463, 8.689], [2.974, 10.089, 7.259], [6.532, 6.124, 4.899], [2.653, 5.939, 4.135], [10.066, 4.492, 8.511], [6.243, 7.249, 10.633], [3.733, 0.434, 0.968], [2.122, 8.545, 2.092], [8.216, 4.575, 3.363], [9.859, 6.68, 4.874], [8.219, 6.796, 7.537], [5.956, 1.208, 6.392], [0.42, 5.853, 2.143], [8.603, 9.058, 9.739], [1.434, 9.62, 10.166], [5.86, 10.665, 3.403], [8.335, 3.416, 6.174], [5.89, 2.926, 4.006], [7.161, 10.39, 0.752]]}}, "structure_relaxed_by_dft": {"cubic_cell_side_angstrom": 10.709, "positions_angstrom": {"In": [[1.877, 7.106, 7.291], [0.624, 9.153, 4.524], [10.628, 1.294, 6.063], [9.122, 3.605, 0.809], [2.888, 3.505, 1.598], [5.076, 7.476, 7.932], [5.956, 2.588, 0.999], [8.662, 1.195, 3.404], [0.767, 2.073, 9.17], [7.938, 7.922, 2.664], [2.926, 1.198, 4.469], [6.752, 4.323, 8.649], [2.742, 4.731, 9.257], [4.595, 4.441, 6.142], [4.329, 8.302, 4.642], [7.863, 9.277, 5.765]], "O": [[0.721, 5.819, 8.665], [1.741, 4.703, 2.916], [6.219, 9.851, 6.762], [0.873, 10.055, 2.622], [4.148, 2.256, 10.698], [4.848, 3.685, 2.462], [5.66, 6.173, 6.498], [6.757, 1.107, 4.486], [6.738, 4.174, 4.99], [9.595, 2.852, 9.648], [1.648, 10.639, 5.756], [8.431, 4.85, 7.44], [6.805, 6.449, 8.925], [5.167, 8.672, 9.59], [2.378, 2.925, 8.121], [2.584, 5.326, 6.075], [8.139, 7.199, 5.459], [7.507, 0.03, 9.65], [10.187, 0.543, 8.006], [8.521, 10.236, 2.176], [4.047, 10.248, 4.048], [3.054, 9.388, 0.616], [7.125, 2.31, 7.516], [2.738, 1.568, 2.382], [7.177, 3.699, 10.538], [3.604, 8.306, 6.588], [10.262, 2.325, 2.181], [9.327, 2.483, 4.876], [1.652, 3.781, 10.691], [4.679, 6.182, 0.585], [1.632, 7.037, 0.954], [6.472, 8.785, 3.957], [10.318, 8.695, 10.453], [7.508, 8.32, 0.641], [1.398, 2.503, 4.933], [5.642, 0.537, 1.542], [1.585, 9.049, 8.282], [9.534, 10.328, 5.04], [7.096, 6.036, 2.82], [9.76, 5.556, 0.775], [4.72, 4.04, 8.259], [4.437, 2.448, 5.423], [10.011, 7.788, 3.093], [9.882, 5.076, 3.818], [4.538, 6.275, 4.029], [8.722, 8.56, 7.805], [7.65, 2.865, 2.361], [0.28, 7.721, 6.066], [3.307, 6.648, 8.843], [10.655, 3.113, 7.209], [2.284, 7.87, 3.913], [4.345, 0.55, 7.856], [1.373, 0.725, 10.57]], "Zn": [[10.477, 9.311, 7.723], [0.926, 1.078, 1.705], [0.247, 3.456, 3.706], [10.148, 9.248, 1.586], [1.595, 3.718, 6.451], [3.452, 7.565, 10.659], [5.223, 5.654, 2.301], [5.85, 10.244, 8.691], [0.181, 6.723, 10.351], [4.088, 2.185, 8.75], [8.477, 1.439, 8.687], [2.933, 10.09, 7.22], [6.552, 6.217, 4.787], [2.586, 5.91, 4.12], [10.041, 4.494, 8.423], [6.194, 7.154, 10.622], [3.668, 0.487, 0.886], [2.172, 8.552, 2.111], [8.094, 4.466, 3.45], [9.904, 6.597, 4.922], [8.106, 6.752, 7.436], [5.843, 1.117, 6.392], [0.316, 5.999, 2.211], [8.507, 8.944, 9.689], [1.437, 9.565, 10.139], [5.804, 10.562, 3.359], [8.178, 3.35, 6.152], [5.826, 2.775, 3.957], [7.107, 10.283, 0.788]]}}, "run_times": ["melt and quench on the learned potential PET-MAD-S 1.6, 6 runs (96 to 98 atoms): 2,405 to 6,053 s each on 16 vCPUs (AMD EPYC, Intel Xeon).", "r²SCAN response to a field in our DFT code, 4 runs (96 to 98 atoms): 27 to 34 s each on one H100."]}